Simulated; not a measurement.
{"formula": "GaVO4", "space_group": "Pnc2", "property": "orbital make-up of the electronic states", "method": {"name": "r²SCAN, with Löwdin's projections of the states", "program": "our DFT code", "known_error": "In our tests on 61 crystals, our DFT code and VASP agreed within 0.05 eV on a centre and 1 point on a share nine times in ten, but another choice of orbitals often changes a share by 10 to 60% of itself, and typically moves a centre by 0.1 eV, or by 0.3 for an early metal's d and 0.7 for a metal's p."}, "notes": ["Our DFT code projects the states on free atoms' orbitals, made orthogonal by Löwdin's method, and our own script averages over energy, so counts and shares are approximate.", "A shell's centre is the mean energy of the middle 80% of its filled states, over all its element's atoms, and its marks are the means around their 10% and 90% points. Its count includes its share of the bonds, so a formally empty shell has one too.", "What a shell has below the lowest energy that is counted, as in the 2s bands of N, O and F, is left out, so its count can be short.", "Energies are from the valence-band top, and states are counted down to −12 eV, or −17 for Ga 4s. A shell may have gaps between its marks, so its centre is a mean and needn't be a level. Weight in a distant band can pull a mark far out, and the centre too.", "The shares of the highest filled and the lowest empty state are means over any states that are degenerate with them. Those within 0.3 eV can differ, since a flatter band nearby can outweigh that state.", "The rest of the states lies in shells that aren't named, such as most elements' outer s, or in no orbital, as between the atoms. Most metals' empty p shells aren't projected on, so their neighbours' counts and shares take in part of that weight.", "The remaining notes are on the crystal's structure and ground state.", "In our tests on thirteen oxides of pentavalent V, the gap in r²SCAN was from 13% narrower than the measured one to 30% wider, and more often wider."], "structure": {"cell": {"a": 4.766, "b": 4.408, "c": 5.573}, "sites": [["Ga", "2a", 0, 0, 0], ["V", "2b", 0.5, 0, 0.3549], ["O", "4c", 0.1861, 0.2186, 0.2766], ["O", "4c", 0.3393, 0.7435, 0.5409]], "relaxed_in": "r²SCAN", "starting_structure": "a calculated one from the Alexandria database"}, "values": {"filled_shells": {"Ga 4s": {"electrons_per_atom": 0.5, "centre_eV": -5.89, "lower_mark_eV": -6.8, "upper_mark_eV": -3.1}, "Ga 4p": {"electrons_per_atom": 0.7, "centre_eV": -3.95, "lower_mark_eV": -5.5, "upper_mark_eV": -1.8}, "V 3d": {"electrons_per_atom": 2.8, "centre_eV": -3.57, "lower_mark_eV": -5.6, "upper_mark_eV": -1.4}, "O 2p": {"electrons_per_atom": 4.8, "centre_eV": -2.63, "lower_mark_eV": -5.3, "upper_mark_eV": -0.5}}, "shares_within_0.3_eV_of_the_valence_band_top_percent": {"O 2p": 94, "V 3d": 4, "Ga 4p": 1, "the rest": 1}, "shares_within_0.3_eV_of_the_conduction_band_bottom_percent": {"V 3d": 75, "O 2p": 20, "Ga 4s": 2, "Ga 4p": 1, "the rest": 3}, "shares_of_the_highest_filled_state_percent": {"O 2p": 97, "V 3d": 2, "the rest": 1}, "shares_of_the_lowest_empty_state_percent": {"V 3d": 77, "O 2p": 16, "Ga 4s": 3, "the rest": 3}}, "ground_state": {"method": "r²SCAN", "program": "our DFT code", "energy_above_hull_meV_per_atom": 43, "magnetic_order": "none"}, "notes_on_the_results": {"notes": ["The remaining notes are on the crystal's structure and ground state.", "The crystal lies 43 meV per atom above another structure of this formula, one built by analogy with a form of InVO₄, in space group Cmcm."]}, "run_times": {"this_property": ["Our DFT code, r²SCAN single point with density of states (12 atoms, 180 k-points, 1,560-point k-mesh for the density of states): 25 s on 16 vCPUs (AMD EPYC)."]}}